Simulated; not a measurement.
{"formula": "Ba4Al3Ge5", "space_group": "P-6m2", "property": "surface energy and work function", "of": {"face": "(1 0 -1 0)", "terminations": ["half a plane of Ba, with AlGe3 at 1.26 Å beneath it as cut", "half a plane of Ba, with Al2Ge2 at 1.26 Å beneath it as cut"]}, "method": {"name": "r²SCAN on a slab", "program": "dft", "known_error": "In our r²SCAN tests, work functions were 0.2 eV too low on average and up to 0.7 (37 faces of 16 crystals), and five elements' mean surface energies within 21% of measurement; compounds' are untested."}, "notes": ["The surface stress is rough: in our test on one face of a metal, it went from 0.8 to 1.9 N/m with the mesh and the thickness.", "The cut leaves half of one plane on each side, and a face that ends in a whole plane can have very different values.", "The cut breaks 16.7 Ba–Ge (3.51 to 3.64 Å), 10.0 Ba–Al (3.60 to 3.67 Å), 8.9 Ba–Ba (4.37 Å), 3.3 Al–Ge (2.52 Å) and 1.1 Ge–Ge (2.52 Å) bonds per nm², for the two new faces together.", "The slab's two sides differ, so its energy and stress are their means, and any pair of numbers is in the order of the terminations.", "The slab is bare and stoichiometric. A learned potential (PET-OMat) chose its cut and starting positions, from which r²SCAN relaxed it, with its middle held. A reconstruction may have been missed, and no other thickness was tried."], "structure": {"cell": {"a": 4.37, "c": 20.544}, "sites": [["Ba", "2g", 0, 0, 0.1263], ["Ba", "2g", 0, 0, 0.3812], ["Al", "1c", "1/3", "2/3", 0], ["Al", "2i", "2/3", "1/3", 0.2513], ["Ge", "1d", "1/3", "2/3", 0.5], ["Ge", "1e", "2/3", "1/3", 0], ["Ge", "1f", "2/3", "1/3", 0.5], ["Ge", "2h", "1/3", "2/3", 0.2533]], "relaxed_in": "r²SCAN", "starting_structure": "a calculated one, made by putting other elements into a structure from the Materials Project or the Crystallography Open Database and relaxing it with the learned potential PET-OMat", "slab": {"atoms": 36, "thickness_A": 11.4, "surface_cell": {"a": 4.37, "b": 20.54, "gamma": 90.0}}}, "values": {"mean_surface_energy_J_per_m2": 0.78, "work_function_eV": [2.4, 2.42], "mean_tensile_surface_stress_averaged_over_directions_N_per_m": 0.7, "outer_atoms_move_out_from_slab_middle_A": [{"Ba": 0.03}, {"Ba": 0.06}]}, "ground_state": {"method": "r²SCAN", "program": "dft", "energy_above_hull_meV_per_atom": 34, "magnetic_order": "none"}, "notes_on_the_results": {"notes": ["Another cut of this face gives 0.8 J/m², as the mean of its two sides."]}, "run_times": {"this_property": ["The learned potential PET-OMat, first guess at the structure, which DFT may not use (12 atoms): 11 s on 4 vCPUs (AMD EPYC).", "The learned potential PET-OMat, screening and relaxations of candidate slabs, 3 runs (at most 112 atoms): from 42 s (1 face) to 5.2 min (14 faces) on 16 vCPUs, summing to 6.9 min.", "r²SCAN relaxation in a fixed cell, 5 runs (cell with vacuum): from 9 s (12 atoms, 81 k-points, 5 steps) to 2.3 min (48 atoms, 18 k-points, 6 steps) on 16 vCPUs, summing to 5.4 min.", "r²SCAN single point, 6 runs: from 27 s (12 atoms, 676 k-points) to 4.3 min (48 atoms, 39 k-points, cell with vacuum) on 16 vCPUs (Intel Xeon), summing to 10 min.", "r²SCAN single point, 2 runs (12 atoms, 169 k-points, cell with vacuum): 29 to 32 s each on 4 vCPUs (AMD EPYC).", "Together these used 6.0 vCPU-hours.", "These runs were for 5 cuts of its faces together."]}}